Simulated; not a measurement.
{"step": "SiH3CH3* → CH3* + SiH3*", "covered_by": "iPr-dad*, 1 in the cell, or 0.6 a nm²", "abbreviations": {"iPr-dad": "1,4-diisopropyl-1,4-diazabutadiene, C8H16N2"}, "face": "CoSi(100)", "about": "Part of a network of reactions for the thermal atomic layer deposition of CoSi on itself. The slab was cut from the crystal at rev-vdW-DF2's lattice (a = 4.419 Å), and is 7.5 Å thick, with its lowest 50% of atoms held and Co and Si outermost. In rev-vdW-DF2 it had the lowest surface energy, by only 1 to 3%, of 29 endings of 6 low-index faces that aren't polar, each in its smallest cell, at chemical potentials midway between those of the film's equilibria with its two neighbouring solids. In rev-vdW-DF2's tests of this slab with Cl, CO and an adatom, a finer k-mesh than the energies' moved an energy of adsorption by up to 0.008 eV (0.5%), a wider cell (where the site was the same) by 0.005 eV (0.3%), and more held layers by 0.01 eV (0.7%), where the percentages are of those energies' mean size. The clean slab has no moment in rev-vdW-DF2, but r²SCAN+rVV10 has a magnetic state that is 20 meV an atom lower, which isn't used.", "method": "Plane-wave PAW DFT in our DFT code. rev-vdW-DF2 made the structures and vibrations, from starts that learned potentials proposed, and r²SCAN+rVV10, optB88-vdW and RPBE are single points on those structures. optB88-vdW is close kin to rev-vdW-DF2, so their agreement shows little. RPBE has no dispersion, so it binds large fragments too weakly, to the slab and to each other. A star marks what is adsorbed. Energies are electronic, with no zero-point energy unless they say so. PET-MAD ran with D3 dispersion. The slab is Co64Si64, with its lowest 64 atoms held, in a cell of 1.56 nm² by 25 Å, with a dipole correction. Its k-mesh is 2×2 shifted for structures and 2×2 shifted for energies, which are extrapolated from a Gaussian smearing of 0.2 eV. Each energy had a search for lower electronic states. rev-vdW-DF2's also tested for a magnet, and the other methods have spin only where it found one. In a bond or a structure the slab's atoms are marked (s) and the layer's (l), and z is from the slab's highest atom under the layer alone. Atoms count as bonded within 1.22 times the sum of their covalent radii plus 0.1 Å, and hollows of different stacking aren't told apart. Wavenumbers are with the slab held still, so by the reduced mass the stretch of a bond to one of its atoms is too low, by up to about half where that atom is much the lighter. The layer is held still too, so the stretch of a heavy atom's bond to one of its light atoms can be several times too low. The layer's copies are spectators, and whatever the equation names is added to them. Every structure has that same count, which stay whole on the slab but are arranged anew, and its energy is taken against the layer alone, as its own search arranged it, which needn't be the lowest way. What is added can squeeze the spectators into the rest of a small cell, which can cost more than on a wide face at this coverage. Only a metal atom that is added, bare or in a complex, may bond to spectators, and not if one of its ligands is their like. Any other bond to one counts as another species, and so as another step. Whether such a layer would form, or last at a process's temperature, isn't tested here. Each reactant and product is at its lowest found, in a cell of its own with the whole layer. But SiH3CH3* was sought by landing the free molecule, so a lower form may lie behind a barrier. A path may pass through such a form, and the values still count from the given one.", "the_layer_alone_in_rev-vdW-DF2": {"copies_by_their_bonds": {"C to 1 Co; C to 1 Co and 1 Si; N to 1 Co and 1 Si; N to 1 Si": 1}}, "search": "The learned potential PET-MAD began 18 scans and 40 guesses with the bonds half made, tried tops in 112 further arrangements of the spectators, and refined the lowest. DFT tried 3 of its lowest paths, and a lower one may exist. Moves between sites, of the spectators too, are taken to be faster than the step.", "known_errors": ["Against 15 barriers of small molecules on Ru, Rh, Ir and NiAl, derived from measurements (three are those of functionals that match molecular beams, one of them RPBE), the mean absolute error was 0.41 eV (46% of the mean size) in rev-vdW-DF2, 0.50 (55%) in r²SCAN+rVV10, 0.35 (39%) in optB88-vdW and 0.16 (18%) in RPBE. On average rev-vdW-DF2 put the 7 from the gas 0.56 eV (77%) too low, the 5 splittings on the surface 0.29 eV (31%) too low and the 3 recombinations 0.28 eV (22%) too high. In rev-vdW-DF2, 29 differences between them of over 0.2 eV (0.87 on average) were 58% off, and 86% had the right sign. So rev-vdW-DF2 missed our pass mark (0.2 eV and 25%, with differences under 50% off and 85% right in sign). RPBE met it. Trends between faces are barely tested. No measured case had a halogen, a precursor or a large ligand, or was on Mo or a silicide.", "That check is of clean faces. Among spectators only two values were checked, water's binding among O on Ru and CO's barrier to burning among O on Rh (with 0.44 of a layer, against the measured 0.5), and the mean absolute error was 0.18 eV (20% of the mean size) in rev-vdW-DF2, 0.33 (37%) in r²SCAN+rVV10, 0.18 (21%) in optB88-vdW and 0.27 (30%) in RPBE. These are too few for a pass.", "A lower arrangement may exist. A fragment that is no step's reactant has seldom had such a start.", "Of 161 random states and tops on covered faces, a search twice as long from another seed found one lower by over 0.1 eV for 29 (18%), by 1.12 eV at most, and only a higher one for 25. It found one for 1 of the 2 that had none.", "In 14 random cases with no spin in the narrower cells, VASP's r²SCAN+rVV10 gave the saddles' heights over their two ends within 0.008 eV of this program's on average (1.0% of their mean size), and 0.04 eV at worst."], "outcome": "The top is a saddle that was converged on DFT's forces, with a negative curvature along its mode. DFT relaxations from its two sides gave the structures before and after it. Those could stop at 0.05 eV/Å, so either may be a shelf and no true minimum.", "top_above_the_reactants_eV": {"covered": {"rev-vdW-DF2": 1.22, "r²SCAN+rVV10": 1.42, "optB88-vdW": 1.14, "RPBE": 1.28, "range": "0.28 eV, 22% of their mean size (0.28 eV without RPBE)"}}, "top_above_the_free_molecule_eV": {"covered": {"rev-vdW-DF2": -0.03, "r²SCAN+rVV10": -0.03, "optB88-vdW": -0.08, "RPBE": 0.78, "range": "0.86 eV, 374% of their mean size (0.05 eV without RPBE)", "signs": "differ, but only by RPBE's"}, "clean": {"rev-vdW-DF2": -0.34, "r²SCAN+rVV10": -0.47, "optB88-vdW": -0.26, "RPBE": 0.55}}, "top_above_the_products_eV": {"covered": {"rev-vdW-DF2": 1.45, "r²SCAN+rVV10": 1.78, "optB88-vdW": 1.23, "RPBE": 1.2, "range": "0.58 eV, 41% of their mean size (0.55 eV without RPBE)"}, "clean": {"rev-vdW-DF2": 0.95, "r²SCAN+rVV10": 1.16, "optB88-vdW": 0.83, "RPBE": 0.94}}, "reaction_energy_eV": {"covered": {"rev-vdW-DF2": -0.23, "r²SCAN+rVV10": -0.37, "optB88-vdW": -0.09, "RPBE": 0.08, "range": "0.45 eV, 234% of their mean size (0.28 eV without RPBE)", "signs": "differ, but only by RPBE's"}}, "rise_of_the_top_from_the_clean_face_eV": {"rev-vdW-DF2": 0.3, "r²SCAN+rVV10": 0.44, "optB88-vdW": 0.18, "RPBE": 0.23, "range": "0.26 eV, 90% of their mean size (0.26 eV without RPBE)", "signs": "agree"}, "entrance": "PET-MAD pressed the molecule through the layer onto the slab and lifted it off in several ways, and DFT relaxed only the highest point of the lowest one or two, with the height of its centre held and springs that keep its bonds from stretching far, which can raise it. A point whose layer then moved by over 0.8 Å is passed over, so the easiest way in may be lower. It lay 5.5 Å from the slab, and at -0.08 eV against the free molecule in rev-vdW-DF2. So no clear barrier over the gas was seen, but the potential may hide one further in. The layer moved by up to 0.4 Å in that relaxation, so a point further in may lie higher.", "rates": {"about": "By transition-state theory, at kT/h over the highest in free energy of the top and the two sides, with no tunnelling, diffusion or count of equivalent paths. Where two fragments meet, a constant is per site, and is to be multiplied by both coverages. The adsorbate's atoms vibrate harmonically on a rigid slab, with imaginary modes and those under 50 cm⁻¹ raised to that, which understates the entropy of what is loosely bound. They leave out the layer's own vibrations and the entropy of its arrangements.", "°C": [200, 300, 400], "forward": {"rev-vdW-DF2_zero_point_change_to_the_top_eV": -0.04, "rev-vdW-DF2_prefactor_over_the_top_at_300_°C_per_s": "8.2e+11", "log10_rate_constant_per_s": {"rev-vdW-DF2": [-0.7, 1.5, 3.1], "r²SCAN+rVV10": [-2.7, -0.2, 1.7], "optB88-vdW": [0.2, 2.3, 3.7], "RPBE": [-1.3, 1.0, 2.7], "range": [2.9, 2.5, 2.0], "range_without_RPBE": [2.9, 2.5, 2.0]}}, "backward": {"rev-vdW-DF2_zero_point_change_to_the_top_eV": -0.01, "rev-vdW-DF2_prefactor_over_the_top_at_300_°C_per_s": "1.3e+13", "log10_rate_constant_per_s": {"rev-vdW-DF2": [-2.3, 0.5, 2.4], "r²SCAN+rVV10": [-5.8, -2.5, -0.1], "optB88-vdW": [0.1, 2.4, 4.1], "RPBE": [0.4, 2.7, 4.3], "range": [6.2, 5.2, 4.4], "range_without_RPBE": [5.9, 4.9, 4.2]}}, "from_the_gas": {"about": "Of an ideal gas that is trapped at every collision, and then either leaves or takes this step, on 15 sites a nm². It assumes a free way to where the path begins, which may be a ready hole in the layer, so the real chance may be orders of magnitude lower.", "collisions_per_site_and_s_at_10_Pa": [12000.0, 11000.0, 10000.0], "log10_chance_per_collision_if_the_way_in_is_free": {"rev-vdW-DF2": [-3.8, -3.8, -3.7], "r²SCAN+rVV10": [-3.7, -3.7, -3.7], "optB88-vdW": [-3.3, -3.4, -3.4], "RPBE": [-12.4, -10.9, -9.8], "range": [9.1, 7.5, 6.4], "range_without_RPBE": [0.5, 0.4, 0.3]}}}, "in_rev-vdW-DF2": {"apart": {"SiH3CH3*": "Si to 1 Co and 1 Si; H to 1 Co", "CH3*": "C to 1 Co and 1 Si; H to 1 Co", "SiH3*": "Si to 2 Co and 2 Si; H to 1 Co"}, "along_the_path": {"before": {"eV_against_the_top_on_the_structures_mesh": -0.93, "parting_C1–Si5_Å": 1.91, "bonded": "Si to 1 Co; H to 1 Co"}, "top": {"eV_against_the_top_on_the_structures_mesh": 0.0, "parting_C1–Si5_Å": 2.4, "bonded": "C to 1 Co; Si to 1 Co; H to 1 Co"}, "after": {"eV_against_the_top_on_the_structures_mesh": -0.15, "parting_C1–Si5_Å": 3.19, "bonded": "C to 1 Co; Si to 1 Co; H to 1 Co"}}, "at_the_top": {"bonds_to_the_slab_Å": {"C1–Co(s)": [2.09], "Si5–Co(s)": [2.22], "H8–Co(s)": [1.56]}, "own_bonds_Å": {"C1–H2": 1.1, "C1–H3": 1.1, "C1–H4": 1.1, "C1–Si5": 2.4, "Si5–H6": 1.5, "Si5–H7": 1.5, "Si5–H8": 1.77}, "bader_charge_e": -0.07, "bader_charges_e": {"C1": -0.42, "H2": 0.04, "H3": 0.04, "H4": 0.03, "Si5": 1.91, "H6": -0.65, "H7": -0.66, "H8": -0.36}, "work_function_eV": {"the_layer_alone": 3.91, "with_it": 4.06}, "wavenumbers_cm-1": "377i 98 139 171 240 279 344 465 492 582 671 709 789 804 917 962 1275 1379 1669 2092 2096 2905 3057 3074", "moment_of_the_cell_μB": {"the_layer_alone": 0.19, "with_it": 0}, "to_the_nearest_spectators_Å": ["H8–H(l) 2.24"], "structure_Å": "C1 0.00 0.00 1.89; H2 -0.37 1.01 1.67; H3 1.01 -0.35 1.63; H4 -0.35 -0.39 2.86; Si5 1.72 1.66 2.14; H6 0.91 2.55 3.04; H7 2.60 0.87 3.07; H8 2.88 2.83 1.51; Co(s) -0.68 -0.68 0.03; Co(s) 2.36 2.33 0.13; H(l) 2.62 4.79 2.58"}}, "notes": ["Some of the clean face's values are from a cell of another width.", "On the clean face, the C–Si distance is already 2.66 Å in the minimum before the saddle, which is past what counts as a bond."], "doubts": ["Some of these results are doubtful; see the notes after them."], "notes_on_the_results": {"doubts": ["SiH3CH3* has a moment, but r²SCAN+rVV10 would make the whole slab a magnet. So that method ran without spin, and its energy includes rev-vdW-DF2's change with spin, of -0.00 eV.", "In rev-vdW-DF2 1 of 5 starts of SiH3CH3* didn't stay as they were. The lowest of those became SiH2CH3* + H*, 0.03 eV above the given state, which may be short-lived.", "On PET-MAD 8 of 56 starts of SiH3CH3* broke up, so it may split where it reaches the slab, as most of those starts put it in a ready hole in the layer. Its state is only the lowest that stayed whole.", "CH3* has a moment, but r²SCAN+rVV10 would make the whole slab a magnet. So that method ran without spin, and its energy includes rev-vdW-DF2's change with spin, of -0.00 eV.", "SiH3* has a moment, but r²SCAN+rVV10 would make the whole slab a magnet. So that method ran without spin, and its energy includes rev-vdW-DF2's change with spin, of -0.00 eV.", "The layer alone has a moment, but r²SCAN+rVV10 would make the whole slab a magnet. So that method ran without spin, and its energy includes rev-vdW-DF2's change with spin, of -0.00 eV."]}, "run_times": ["a search for a fragment's layers with the learned potential PET-MAD (284 atoms): 8,229 s on 16 vCPUs (AMD EPYC).", "anneals by molecular dynamics, and relaxations with a learned potential, and not DFT (154 atoms): 117 s on one shared H100.", "relaxations with a learned potential, and not DFT (154 atoms): 3 s on one shared H100.", "rev-vdW-DF2 relaxation of a slab in our DFT code, 5 runs (154 atoms): 309 to 691 s each on 16 vCPUs (AMD EPYC).", "rev-vdW-DF2 single point on a slab in our DFT code, with a search for lower electronic states, 4 runs (154 to 162 atoms): 78 to 5,599 s each on 16 vCPUs (AMD EPYC, Intel Xeon).", "a search for a fragment's poses with the learned potential PET-MAD (136 atoms): 539 s on 16 vCPUs (Intel Xeon).", "a search for a step's saddles with the learned potential PET-MAD, 2 runs (136 to 162 atoms): 3,125 to 4,077 s each on 16 vCPUs (AMD EPYC).", "a search for a fragment's poses among spectators with the learned potential PET-MAD (162 atoms): 2,160 s on 16 vCPUs (Intel Xeon).", "rev-vdW-DF2 search for a saddle and its ends in our DFT code, with the learned potential PET-MAD choosing the steps (162 atoms): 11,505 s on 16 vCPUs (Intel Xeon).", "r²SCAN+rVV10 single point on a slab in our DFT code, with a search for lower electronic states, 2 runs (154 to 162 atoms): 317 to 716 s each on 16 vCPUs (Intel Xeon).", "optB88-vdW single point on a slab in our DFT code, with a search for lower electronic states, 2 runs (154 to 162 atoms): 127 to 1,054 s each on 16 vCPUs (Intel Xeon).", "RPBE single point on a slab in our DFT code, with a search for lower electronic states, 2 runs (154 to 162 atoms): 79 to 1,480 s each on 16 vCPUs (Intel Xeon).", "rev-vdW-DF2 force constants of an adsorbate by finite differences in our DFT code, 2 runs (162 atoms): 579 to 1,173 s each on 16 vCPUs (AMD EPYC, Intel Xeon)."]}